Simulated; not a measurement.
{"material": "amorphous SiO₂/largely crystalline HfO₂ with an oxide layer of Tl", "family": "dipole layers between amorphous silica and largely crystalline hafnia", "design": {"dopant": "Tl", "codopant": null, "share": 50}, "added_cations_1e14_per_cm2": {"Tl": 7.26}, "method": "Learned potentials made this structure. NEP89 quenched the two films, and PET-MAD relaxed them, and then, with every mass set to 25 u, melted the middle of the stack at 5000 K, held it at 3200 K for 4.5 ps, cooled it to 1400 K in 9 ps and then to 100 K, and relaxed it. r²SCAN at 500 eV (PAW, Γ point, dipole correction) then relaxed it for up to 12 steps, towards 0.12 eV/Å. Atoms tagged 0 stayed where the potentials put them, and those tagged 2 moved as one body. The undoped stacks' and crystalline oxides' values were calculated beforehand in the DFT code, with the same PAW files. A threshold shift is the vacuum step of a blank, which is the same stack with a layer of HfO₂, less this stack's.", "check_against_measurements": "This method missed its check: for six elements, differences between mean shifts were 0.32 V off, where 0.25 was allowed and predicting no change gives 0.44. That supports a large change's direction, and not its size. The other quantities are unchecked. No measured shift was compared for Tl.", "limits": "There is no silicon channel, gate metal or fixed charge, and the layer was put at the interface by hand. The potentials have no explicit long-range electrostatics. PET-MAD's energies favour large dipoles more than r²SCAN's do, so it probably exaggerates differences between layers. The slab's free faces can set its gap. The melt's height is fixed by an assumed volume for each oxide, which the added thickness mostly repeats.", "note": "This is one small glass. Its step scatters from glass to glass by 0.6 to 1.2 V, depending on the layer, so only the mean of many is a prediction. A state's shares are as the DFT code divides it among the atoms, and another division would give other shares.", "zero_of_the_shifts": "The blank only adds HfO₂ to HfO₂, which should shift nothing, yet its vacuum step lies 0.26 ± 0.05 V from that of the stack with no layer, for an unknown cause. So the zero of these shifts is unsure by about that much, and those from the blank were mostly more negative than the measured ones.", "threshold_shift_of_all_cells_V": {"mean": -1.111, "standard_error": 0.082, "cells": 122, "mean_from_the_stack_with_no_layer": -0.859}, "r2SCAN": {"vacuum_step_hafnia_less_silica_eV": -1.334, "slab_gap_eV": 3.114, "highest_filled_state_shares": {"O": 0.66, "Si": 0.04, "Hf": 0.0, "Tl": 0.3}, "lowest_empty_state_shares": {"O": 0.3, "Si": 0.01, "Hf": 0.05, "Tl": 0.63}, "threshold_shift_V": -0.488, "largest_force_left_eV_per_angstrom": 0.094, "dopants": {"Tl": {"effective_coordination_number": 3.82, "oxygen_bond_angstrom": 2.665, "share_of_its_oxygens_on_Si": 0.7, "share_of_its_oxygens_on_Hf": 0.41}}, "Si_O_Si_bridges": 44, "oxygens_on_one_Si": 8, "O_O_bonds": 0}, "structure_from_the_learned_potentials": {"cell_angstrom": [10.5, 10.5, 29.0], "elements": "O O Si O O O O O O Si Si Si Si O O Si O Si O O O Si Si O O Si O O Si O O O O Si O Si Si O O Si O O O O O O O O Si O O O Si O O O O Si Si Si Si O Si Si O O O O O Si O O Hf O O Hf O Hf Hf O O O Hf Hf O O Hf O Hf O Hf O O O Hf O Hf O O O O O Hf O O O O O O O O O O O O O O O O Hf O O Hf Hf O O O Hf O O Hf Hf O O O Hf O O Hf Hf O Hf Hf Hf Tl Tl O Tl Tl Tl Tl O Tl O O Tl", "tags": "110010010100100011101110111010101001111001101001011001010110000100111010212121212121211122222212111112212222111211112111111211222211222212212122111111111111", "positions_angstrom": [[10.016, 2.266, 13.13], [4.477, 8.749, 9.907], [0.344, 5.976, 6.196], [9.718, 9.804, 5.384], [3.123, 4.366, 9.887], [4.152, 6.838, 7.882], [7.251, 0.693, 5.268], [7.306, 5.036, 11.954], [0.529, 8.757, 7.503], [7.209, 0.056, 11.256], [0.458, 9.596, 8.875], [3.5, 6.407, 6.455], [7.908, 7.819, 12.144], [6.832, 5.11, 6.746], [0.654, 3.058, 7.927], [5.507, 4.121, 6.614], [7.197, 10.263, 9.694], [0.122, 7.649, 10.952], [7.946, 5.459, 9.204], [6.113, 8.684, 7.888], [2.217, 1.968, 9.911], [4.708, 4.055, 9.583], [7.011, 5.76, 10.492], [4.323, 5.068, 5.998], [1.168, 8.458, 11.986], [1.673, 9.839, 11.307], [3.652, 6.58, 16.016], [5.189, 3.599, 8.122], [0.781, 2.084, 9.193], [5.562, 2.706, 5.742], [7.408, 7.133, 13.532], [8.28, 10.356, 7.472], [4.71, 2.772, 10.626], [6.818, 10.139, 8.155], [4.544, 0.043, 5.352], [3.062, 2.977, 10.862], [4.864, 5.556, 15.542], [5.638, 0.129, 11.631], [9.952, 8.783, 9.892], [5.759, 1.071, 5.905], [3.595, 9.379, 7.502], [4.722, 8.281, 12.504], [5.511, 5.353, 10.092], [9.48, 6.137, 7.125], [2.561, 3.113, 12.351], [8.721, 3.647, 7.476], [3.735, 7.748, 5.493], [1.837, 9.476, 9.742], [0.486, 8.895, 5.868], [10.186, 2.479, 10.346], [0.79, 6.33, 10.447], [1.92, 6.02, 6.673], [4.563, 8.34, 8.306], [8.235, 1.26, 11.553], [1.916, 9.595, 5.424], [7.069, 7.339, 10.836], [0.292, 7.362, 5.299], [4.52, 9.427, 11.424], [7.018, 5.531, 13.524], [8.717, 0.44, 6.0], [3.476, 9.358, 5.874], [0.119, 4.393, 5.717], [10.071, 3.192, 6.711], [9.836, 1.606, 11.694], [9.642, 1.796, 5.998], [0.574, 0.648, 8.499], [3.139, 10.282, 11.799], [0.472, 0.399, 11.637], [5.428, 5.517, 13.929], [8.234, 5.179, 7.613], [7.82, 9.41, 12.248], [5.866, 0.78, 7.502], [6.676, 5.834, 22.205], [10.249, 3.054, 19.714], [4.927, 6.947, 21.914], [8.526, 9.669, 19.551], [6.675, 4.461, 23.677], [4.829, 4.024, 19.681], [1.429, 3.17, 23.305], [6.208, 6.224, 16.235], [3.178, 4.461, 23.676], [6.686, 0.308, 20.02], [8.428, 8.42, 23.301], [3.124, 1.552, 18.515], [1.43, 9.675, 21.718], [8.509, 0.386, 17.962], [8.489, 4.309, 19.652], [4.776, 7.744, 18.722], [3.176, 5.834, 22.202], [3.177, 9.711, 23.677], [10.177, 0.587, 22.201], [10.177, 4.463, 23.678], [3.178, 2.02, 23.732], [6.678, 7.27, 23.73], [1.254, 9.514, 19.564], [1.429, 4.425, 21.721], [6.492, 6.57, 18.233], [10.158, 5.511, 20.084], [4.776, 2.642, 18.13], [6.616, 3.057, 19.822], [4.272, 4.07, 15.682], [8.426, 4.425, 21.722], [8.428, 3.17, 23.305], [6.877, 2.347, 16.273], [10.177, 2.022, 23.729], [3.176, 7.27, 23.728], [4.927, 1.698, 21.914], [10.177, 7.273, 23.729], [8.202, 5.319, 17.803], [4.889, 5.289, 18.173], [1.508, 5.469, 17.906], [8.426, 9.675, 21.717], [4.944, 0.212, 17.994], [10.177, 0.43, 20.067], [2.195, 8.198, 18.491], [3.227, 0.077, 20.005], [8.427, 6.949, 21.913], [3.122, 5.57, 20.03], [6.763, 5.639, 20.05], [6.61, 1.69, 18.258], [10.065, 8.449, 19.272], [1.601, 2.83, 17.941], [8.241, 3.754, 16.316], [6.677, 0.584, 22.204], [7.918, 4.629, 14.51], [3.078, 2.926, 19.994], [10.176, 9.713, 23.671], [1.428, 8.42, 23.301], [4.927, 9.672, 21.72], [1.429, 1.702, 21.914], [10.238, 1.762, 18.167], [1.382, 4.294, 19.569], [4.928, 4.423, 21.719], [6.678, 2.02, 23.73], [6.678, 9.711, 23.676], [4.928, 8.418, 23.303], [1.356, 0.361, 18.063], [8.427, 1.701, 21.913], [3.177, 0.584, 22.205], [3.201, 6.571, 18.066], [1.427, 6.95, 21.912], [5.113, 9.511, 19.522], [10.176, 5.835, 22.205], [4.928, 3.169, 23.303], [5.108, 2.527, 14.078], [1.779, 4.311, 15.699], [7.101, 8.415, 18.904], [0.137, 4.784, 12.436], [5.41, 8.772, 14.716], [8.674, 0.698, 14.877], [10.236, 7.132, 17.217], [9.408, 7.298, 11.987], [3.112, 6.311, 11.934], [9.855, 2.595, 16.243], [8.376, 2.851, 18.227], [1.679, 1.567, 14.008]]}, "structure_after_r2SCAN": {"cell_angstrom": [10.5, 10.5, 29.0], "elements": "O O Si O O O O O O Si Si Si Si O O Si O Si O O O Si Si O O Si O O Si O O O O Si O Si Si O O Si O O O O O O O O Si O O O Si O O O O Si Si Si Si O Si Si O O O O O Si O O Hf O O Hf O Hf Hf O O O Hf Hf O O Hf O Hf O Hf O O O Hf O Hf O O O O O Hf O O O O O O O O O O O O O O O O Hf O O Hf Hf O O O Hf O O Hf Hf O O O Hf O O Hf Hf O Hf Hf Hf Tl Tl O Tl Tl Tl Tl O Tl O O Tl", "tags": "110010010100100011101110111010101001111001101001011001010110000100111010212121212121211122222212111112212222111211112111111211222211222212212122111111111111", "positions_angstrom": [[10.063, 2.232, 13.116], [4.478, 8.741, 9.906], [0.344, 5.976, 6.196], [9.718, 9.804, 5.384], [3.112, 4.391, 9.838], [4.152, 6.838, 7.882], [7.251, 0.693, 5.268], [7.356, 5.023, 11.86], [0.529, 8.757, 7.503], [7.205, 0.063, 11.255], [0.458, 9.596, 8.875], [3.5, 6.407, 6.455], [7.9, 7.818, 12.119], [6.832, 5.11, 6.746], [0.654, 3.058, 7.927], [5.507, 4.121, 6.614], [7.18, 10.29, 9.691], [0.106, 7.64, 10.923], [7.956, 5.466, 9.188], [6.113, 8.684, 7.888], [2.24, 1.973, 9.877], [4.702, 4.085, 9.569], [7.008, 5.783, 10.446], [4.323, 5.068, 5.998], [1.179, 8.423, 11.955], [1.68, 9.81, 11.292], [3.714, 6.51, 15.832], [5.189, 3.599, 8.122], [0.793, 2.081, 9.184], [5.562, 2.706, 5.742], [7.395, 7.093, 13.481], [8.28, 10.356, 7.472], [4.702, 2.822, 10.634], [6.818, 10.139, 8.155], [4.544, 0.043, 5.352], [3.049, 3.015, 10.821], [4.924, 5.472, 15.385], [5.634, 0.133, 11.629], [9.944, 8.804, 9.892], [5.759, 1.071, 5.905], [3.595, 9.379, 7.502], [4.74, 8.27, 12.496], [5.502, 5.391, 10.059], [9.48, 6.137, 7.125], [2.494, 3.161, 12.288], [8.721, 3.647, 7.476], [3.735, 7.748, 5.493], [1.844, 9.461, 9.725], [0.486, 8.895, 5.868], [10.204, 2.468, 10.344], [0.737, 6.326, 10.37], [1.92, 6.02, 6.673], [4.563, 8.34, 8.306], [8.249, 1.254, 11.55], [1.916, 9.595, 5.424], [7.076, 7.358, 10.798], [0.292, 7.362, 5.299], [4.532, 9.417, 11.419], [7.055, 5.484, 13.427], [8.717, 0.44, 6.0], [3.476, 9.358, 5.874], [0.119, 4.393, 5.717], [10.071, 3.192, 6.711], [9.854, 1.583, 11.684], [9.642, 1.796, 5.998], [0.574, 0.648, 8.499], [3.141, 10.255, 11.791], [0.482, 0.371, 11.612], [5.462, 5.39, 13.777], [8.234, 5.179, 7.613], [7.8, 9.407, 12.239], [5.866, 0.78, 7.502], [6.794, 5.731, 21.985], [10.364, 2.966, 19.506], [5.045, 6.844, 21.694], [8.641, 9.572, 19.326], [6.792, 4.358, 23.457], [4.95, 3.931, 19.46], [1.546, 3.067, 23.085], [6.266, 6.191, 16.031], [3.296, 4.358, 23.456], [6.807, 0.216, 19.805], [8.545, 8.318, 23.081], [3.238, 1.471, 18.304], [1.547, 9.573, 21.499], [8.629, 0.287, 17.736], [8.612, 4.23, 19.433], [4.891, 7.634, 18.566], [3.293, 5.731, 21.983], [3.294, 9.608, 23.457], [10.295, 0.484, 21.981], [10.294, 4.361, 23.458], [3.295, 1.917, 23.512], [6.795, 7.167, 23.51], [1.369, 9.428, 19.344], [1.546, 4.322, 21.502], [6.612, 6.487, 18.022], [10.275, 5.42, 19.868], [4.897, 2.546, 17.92], [6.731, 2.962, 19.609], [4.323, 3.993, 15.562], [8.543, 4.322, 21.502], [8.545, 3.067, 23.085], [7.006, 2.244, 16.063], [10.295, 1.919, 23.509], [3.294, 7.167, 23.508], [5.045, 1.596, 21.695], [10.295, 7.17, 23.509], [8.314, 5.227, 17.576], [5.007, 5.203, 17.958], [1.611, 5.396, 17.707], [8.543, 9.572, 21.497], [5.069, 0.109, 17.774], [10.284, 0.337, 19.848], [2.316, 8.129, 18.267], [3.346, -0.01, 19.787], [8.544, 6.847, 21.694], [3.238, 5.475, 19.814], [6.88, 5.546, 19.832], [6.729, 1.595, 18.057], [10.182, 8.364, 19.029], [1.719, 2.745, 17.742], [8.38, 3.641, 16.123], [6.794, 0.482, 21.985], [7.983, 4.574, 14.374], [3.198, 2.829, 19.786], [10.294, 9.61, 23.451], [1.546, 8.317, 23.081], [5.044, 9.569, 21.5], [1.546, 1.599, 21.694], [10.36, 1.673, 17.97], [1.494, 4.199, 19.355], [5.046, 4.32, 21.5], [6.795, 1.917, 23.511], [6.795, 9.608, 23.456], [5.045, 8.315, 23.084], [1.467, 0.268, 17.849], [8.544, 1.598, 21.694], [3.294, 0.482, 21.986], [3.306, 6.488, 17.89], [1.544, 6.847, 21.693], [5.231, 9.422, 19.301], [10.294, 5.733, 21.986], [5.046, 3.066, 23.083], [5.228, 2.425, 14.01], [1.864, 4.303, 15.479], [7.208, 8.338, 18.662], [0.119, 4.76, 12.361], [5.402, 8.734, 14.725], [8.822, 0.482, 14.822], [10.372, 7.097, 16.954], [9.409, 7.323, 11.985], [3.127, 6.312, 11.916], [9.994, 2.498, 16.059], [8.493, 2.753, 18.03], [1.751, 1.558, 13.949]]}, "run_times": ["melt and quench of 2 cells with the learned potential PET-MAD, 64 runs (156 atoms): 1,839 to 5,260 s each on 4 vCPUs (AMD EPYC, Intel Xeon).", "r²SCAN relaxation, 122 runs (156 atoms): 89 to 1,435 s each on 16 vCPUs (AMD EPYC, Intel Xeon).", "HSE06 single point, 4 runs (156 atoms): 441 to 870 s each on 16 vCPUs (AMD EPYC, Intel Xeon)."]}